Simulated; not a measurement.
{"formula": "Zr2CoRu", "space_group": "P4/mmm", "property": "electric field gradients and quadrupole couplings", "method": {"name": "r²SCAN", "program": "dft", "known_error": "In our tests on 74 crystals, none a known magnet or with a U, 83 quadrupole couplings lay typically 10% from the measured ones, but small ones can be far off, and in four salts with nearly degenerate d orbitals Fe's Mössbauer splittings were mostly 1.6 to 3 times too large."}, "notes": ["The gradients are for atoms at rest. Vzz is the tensor's principal value of largest size. A coupling is the size of eQVzz/h, for the isotope's tabulated quadrupole moment Q (Stone, IAEA, INDC(NDS)-0833, 2021).", "The gradients are those of the magnetic state, whose order, uneven filling of the orbitals or slight distortion can give a site a gradient or an asymmetry that the structure's symmetry forbids. Where it makes a site's atoms differ, the largest is given. An NQR line leaves out the hyperfine field of that order, which would split it.", "The remaining notes are on the crystal's structure and ground state.", "r²SCAN puts the magnetic metals Cr, Fe and Co too low in energy beside many of their compounds, so one that has been made can seem unstable, most of all where that element is among its competing phases.", "r²SCAN can give a metal moments that are too large, or that the real one lacks, and can choose the wrong order."], "caution": "Some of these results are doubtful; see the notes after them.", "structure": {"cell": {"a": 3.235, "c": 6.475}, "sites": [["Zr", "2g", 0, 0, 0.2465], ["Co", "1c", 0.5, 0.5, 0], ["Ru", "1d", 0.5, 0.5, 0.5]], "relaxed_in": "r²SCAN", "starting_structure": "a calculated one from the Alexandria database"}, "values": {"sites": {"Zr": {"Vzz_1e21_V_per_m2": 0.33, "asymmetry": 0.0, "isotope": "91Zr", "quadrupole_coupling_size_MHz": 1.41, "highest_NQR_line_MHz": 0.423}, "Co": {"Vzz_1e21_V_per_m2": 0.63, "asymmetry": 0.0, "Vzz_axis": "along c", "isotope": "59Co", "quadrupole_coupling_size_MHz": 6.43, "highest_NQR_line_MHz": 1.38}, "Ru": {"Vzz_1e21_V_per_m2": 0.82, "asymmetry": 0.0, "isotope": "101Ru", "quadrupole_coupling_size_MHz": 9.12, "highest_NQR_line_MHz": 2.74}}}, "ground_state": {"method": "r²SCAN", "program": "dft", "energy_above_hull_meV_per_atom": 11, "magnetic_order": "ferromagnetic"}, "notes_on_the_results": {"notes": ["By Löwdin's projections, Co's d orbitals hold 7.76 electrons, and dxy + dx²−y² − (dxz + dyz)/2 − dz² is −0.02, with z along the axis of Vzz. These counts move charge from anions to cations, so they compare only between sites with like neighbours, and to about 0.03 electron. A positive imbalance makes Vzz more positive, but uneven p orbitals, which aren't counted, often outweigh it.", "At Zr and Ru, a coarser mesh of k-points may change the gradient by up to a quarter, or by 0.04 × 10²¹ V/m² where it is small."]}, "run_times": {"this_property": ["r²SCAN single point with electric field gradients, 2 runs (4 atoms, spin-polarised): 45 s (5,776 k-points) and 77 s (14,872 k-points) on 16 vCPUs (AMD EPYC).", "r²SCAN single point (4 atoms, 3,456 k-points, spin-polarised): 76 s on 4 vCPUs (AMD EPYC).", "Together these used 38 vCPU-minutes."]}}